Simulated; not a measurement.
{"formula": "Y3Ag3SnS8", "space_group": "R-3m", "property": "band gap", "method": {"name": "HSE06, without phonons or spin–orbit coupling, but for the values that name the coupling", "program": "dft", "known_error": "In our tests on 80 compounds of Cu or Ag, HSE06 missed the measured gap by 0.35 eV on average, and was usually too narrow."}, "notes": ["The change that spin–orbit coupling makes to the gap is from HSE06 made self-consistent with it.", "Coordinates of k are in the reciprocal axes of the conventional cell."], "structure": {"cell": {"a": 7.89, "c": 18.86}, "sites": [["Ag", "9d", 0.5, 0, 0.5], ["Y", "9e", 0.5, 0, 0], ["Sn", "3a", 0, 0, 0], ["S", "6c", 0, 0, 0.2554], ["S", "18h", 0.1564, 0.8436, 0.0779]], "relaxed_in": "r²SCAN", "starting_structure": "a calculated one from the Alexandria database"}, "values": {"band_gap_eV": 1.05, "gap_type": "indirect", "valence_top_at": "zone-boundary point k = (0.5, 0, 0.5)", "conduction_bottom_at": "Γ", "least_direct_gap_eV": 1.46, "least_direct_gap_at": "zone-boundary point k = (0, 0, 1.5)", "band_gap_with_spin_orbit_eV": 1.05, "least_direct_gap_with_spin_orbit_eV": 1.44}, "ground_state": {"method": "r²SCAN", "program": "dft", "energy_above_hull_meV_per_atom": 43, "band_gap_eV": 0.44, "band_gap_with_spin_orbit_eV": 0.44, "magnetic_order": "none"}, "run_times": {"this_property": ["HSE06 single point with band energies, 2 runs (15 atoms, bands at 2 k-points): 21 s (16 k-points) and 34 s (50 k-points) on 16 vCPUs (AMD EPYC).", "HSE06+SOC single point with band energies (15 atoms, 16 k-points, bands at 2 k-points): 78 s on 32 vCPUs (AMD EPYC).", "Together these used 56 vCPU-minutes."]}}